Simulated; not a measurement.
{"formula": "SrIr2GaSn", "space_group": "P4/nmm", "property": "Bader charges", "method": {"name": "r²SCAN, with Bader's analysis of the density", "program": "our DFT code", "known_error": "In our tests on over 100 crystals, our DFT code's and VASP's mean charges of an element differed by 0.01 e in the median, and by about 0.3 e at most, in perchlorates, where our DFT code's match a calculation with all the electrons."}, "notes": ["Sites are numbered by element in the order of the structure's list, and are given only where an element's atoms differ by 0.05 e or more.", "A Bader charge is not an oxidation state: in a salt it's usually smaller, and in an alloy it also counts how the atoms share the space.", "Our own script averages the atoms' charges, and gives any maximum of the density on a bond between two like atoms of a non-metal or metalloid to those atoms.", "Electrons between the atoms, as in an electride, count as an atom's unless the density has a maximum there.", "The values leave out spin–orbit coupling."], "structure": {"origin_choice": 2, "cell": {"a": 4.422, "c": 10.568}, "sites": [["Sr", "2c", 0.25, 0.25, 0.2555], ["Ir", "2a", 0.75, 0.25, 0], ["Ir", "2c", 0.25, 0.25, 0.6137], ["Ga", "2b", 0.75, 0.25, 0.5], ["Sn", "2c", 0.25, 0.25, 0.8648]], "relaxed_in": "r²SCAN", "starting_structure": "a calculated one from the Open Quantum Materials Database"}, "values": {"mean_charges_e": {"Sr": 1.42, "Ir": -1.2, "Ga": 0.48, "Sn": 0.5}, "charges_of_unlike_sites_e": {"Ir1": -1.0, "Ir2": -1.41}, "mean_basin_volumes_Å3": {"Sr": 17.9, "Ir": 25.6, "Ga": 14.7, "Sn": 19.6}}, "ground_state": {"method": "r²SCAN", "program": "our DFT code", "energy_above_hull_meV_per_atom": 28, "magnetic_order": "none"}, "run_times": {"this_property": ["Our DFT code, r²SCAN single point with Bader charges (10 atoms, 432 k-points): 30 s on 4 vCPUs (AMD EPYC)."]}}